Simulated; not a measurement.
{"formula": "Cs4RbBr5", "space_group": "Immm", "property": "refractive index and optical absorption", "method": {"name": "r²SCAN+rVV10 by independent particles, moved to HSE06's gap, without excitons, local fields, phonons or spin–orbit coupling", "program": "dft", "known_error": "In our tests on 54 crystals with direct gaps over 1.2 eV, it missed the refractive index measured below the gap by 3% on average, while Abbe numbers were about a quarter too high, and absorption near the edge was often only half the measured."}, "notes": ["The onsets rest on HSE06's gap, which is too narrow in such halides, and leave out excitons, which lower a real edge and so take back part of that error. In our tests on five, that gap lay from 1.5 eV under the measured edge of absorption to 0.3 above it.", "The remaining notes are on the crystal's structure and ground state.", "The gap of a halide in r²SCAN+rVV10 is typically 25 to 35% too narrow, by our tests."], "caution": "Some of these results are doubtful; see the notes after them.", "values": {"refractive_index_at_long_wavelengths": 1.62, "electronic_permittivity": 2.61, "refractive_index_at_589_nm": 1.64, "birefringence_at_long_wavelengths": 0.001, "birefringence_at_589_nm": 0.001, "abbe_number": 38, "onset_of_direct_absorption_at_1_per_μm_eV": 5.56, "onset_above_band_gap_eV": 0.02, "onset_of_direct_absorption_at_10_per_μm_eV": 6.17, "direct_absorption_at_589_nm_per_μm": 0, "efficiency_of_an_ideal_solar_cell_0.5_μm_thick_by_direct_absorption_percent": 0.0}, "structure": {"cell": {"a": 5.04, "b": 7.158, "c": 25.332}, "sites": [["Cs", "4i", 0, 0, 0.1964], ["Cs", "4i", 0, 0, 0.4002], ["Rb", "2a", 0, 0, 0], ["Br", "2d", 0.5, 0, 0.5], ["Br", "4j", 0.5, 0, 0.0933], ["Br", "4j", 0.5, 0, 0.2979]], "relaxed_in": "r²SCAN+rVV10", "starting_structure": "a calculated one from the Alexandria database"}, "ground_state": {"method": "r²SCAN+rVV10", "program": "dft", "energy_above_hull_meV_per_atom": 38, "magnetic_order": "none"}, "notes_on_the_results": {"notes": ["Every transition is moved up by 0.69 eV, which makes the least direct gap 5.53 eV, as in HSE06. That is also its band gap.", "The transition across r²SCAN+rVV10's least direct gap, at Γ, is allowed: its Kane energy 2|p|²/m is 5.82 eV, as a mean over polarisations (5.5 along a, 5.5 along b and 6.4 along c). That is summed over the 3 transitions within about 0.03 eV of the lowest.", "The polarisations' onsets lie close together: their spread, from where one reaches 1 per μm to where all do, is 0.01 eV.", "Up to 13 eV, the mean ε₂, smoothed by 0.1 eV, has peaks of 3.2 at 8.0 eV, 3.2 at 9.4 eV and 3.6 at 10.2 eV.", "Spin–orbit coupling, which is left out, narrows the least direct gap by 0.17 eV, and may move the onsets by as much."]}, "run_times": {"this_property": ["HSE06 single point with band energies (10 atoms, 15 k-points, bands at 6 k-points): 15 s on 16 vCPUs (AMD EPYC).", "r²SCAN+rVV10 single point with independent-particle optics (10 atoms, 40 k-points, 20-point k-mesh for the optics, 115 bands, k·p interpolation between the k-points): 52 s on 4 vCPUs (AMD EPYC).", "r²SCAN+rVV10 single point with independent-particle optics (10 atoms, 40 k-points, 1 k-point for the optics, 39 empty bands): 33 s on 4 vCPUs (Intel Xeon).", "Together these used 9.7 vCPU-minutes."]}}